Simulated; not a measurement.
{"formula": "Ca3Ag2Au4", "space_group": "C2/m", "property": "orbital make-up of the electronic states", "method": {"name": "r²SCAN, with Löwdin's projections of the states", "program": "our DFT code", "known_error": "In our tests on 61 crystals, our DFT code and VASP agreed within 0.05 eV on a centre and 1 point on a share nine times in ten, but another choice of orbitals often changes a share by 10 to 60% of itself, and typically moves a centre by 0.1 eV, or by 0.3 for an early metal's d and 0.7 for a metal's p."}, "notes": ["Our DFT code projects the states on free atoms' orbitals, made orthogonal by Löwdin's method, and our own script averages over energy, so counts and shares are approximate.", "A shell's centre is the mean energy of the middle 80% of its filled states, over all its element's atoms, and its marks are the means around their 10% and 90% points. Its count includes its share of the bonds, so a formally empty shell has one too.", "Energies are from the Fermi level, and states are counted down to −12 eV. A shell may have gaps between its marks, so its centre is a mean and needn't be a level. Weight in a distant band can pull a mark far out, and the centre too.", "Densities of states are of both spins, and are converged to about 5%, except beside narrow peaks and in dips. Those at the Fermi level are averaged over about 0.1 eV, so beside a steep edge they take in its tail.", "The empty d shell of Ca is projected on for the shares, and not for the counts.", "The d shell of Ca is wide enough to take in part of the neighbours' states, so its weight at the Fermi level can be too high.", "These states are calculated without spin–orbit coupling, which would split Au 5d."], "caution": "Some of these results are doubtful; see the notes after them.", "structure": {"cell": {"a": 10.848, "b": 4.677, "c": 8.906, "beta": 115.15}, "sites": [["Ca", "2a", 0, 0, 0], ["Ca", "4i", 0.3509, 0, 0.3148], ["Ag", "4i", 0.3508, 0, 0.6847], ["Au", "4i", 0.0737, 0, 0.4063], ["Au", "4i", 0.2793, 0, 0.941]], "relaxed_in": "r²SCAN", "starting_structure": "a calculated one from the Alexandria database"}, "values": {"filled_shells": {"Ag 4d": {"electrons_per_atom": 9.9, "centre_eV": -4.88, "lower_mark_eV": -5.9, "upper_mark_eV": -3.4}, "Au 5d": {"electrons_per_atom": 9.8, "centre_eV": -4.56, "lower_mark_eV": -5.8, "upper_mark_eV": -3.3}}, "states_at_the_fermi_level_per_eV_per_atom": 0.31, "mean_states_per_eV_per_atom_in_ranges_from_the_fermi_level": {"−1.5 to 0 eV": 0.27, "−0.3 to 0 eV": 0.29, "0 to 0.3 eV": 0.36, "0 to 1.5 eV": 0.51}, "shares_at_the_fermi_level_percent": {"Ca 3d": 29, "Au 5d": 6, "Ag 4d": 2, "the rest": 63}, "states_at_the_fermi_level_per_eV_per_atom_of_its_element": {"Ca 3d": 0.27, "Ag 4d": 0.028, "Au 5d": 0.042}}, "ground_state": {"method": "r²SCAN", "program": "our DFT code", "energy_above_hull_meV_per_atom": 31, "magnetic_order": "none"}, "notes_on_the_results": {"notes": ["Within 1.5 eV of the Fermi level the density of states, per eV and atom and averaged over about 0.1 eV, is highest (0.68) at +0.80 eV. Within 1.5 eV of the Fermi level it is lowest (0.22) at the lower end of that range.", "The rest of the states lies in shells that aren't named, such as most elements' outer s, or in no orbital, as between the atoms. At the Fermi level it is so large that the named shells are a poor description. Most metals' empty p shells aren't projected on, so their neighbours' counts and shares take in part of that weight."]}, "run_times": {"this_property": ["Our DFT code, r²SCAN single point with density of states, 2 runs (9 atoms, 9×9×9 k-mesh, 16×16×16 k-mesh for the density of states): 81 s to 3.4 min each on 16 vCPUs (Intel Xeon).", "Of these, the runs added for the analysis of the shells (methods run: r²SCAN) used 54 vCPU-minutes.", "Of these, the runs added for the analysis of the Fermi level (methods run: r²SCAN) used 22 vCPU-minutes.", "A calculation may also rest on runs that weren't added for it."]}}